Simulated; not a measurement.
{"material": "amorphous CaZrO₃ on GaN", "family": "amorphous insulators on GaN and silicon carbide", "design": {"channel": "GaN", "host": "Ca", "guest": "Zr", "share": 0.5, "nitrogen": 0}, "what": "band alignment of amorphous CaZrO₃ on GaN(0001)", "method": "The line-up is the mean of 10 stacks in r²SCAN, and the insulator's edges are the median of 6 vibrating cells in dielectric-dependent PBE0. All were quenched with the learned potential PET-MAD. The channel's edges are HSE06's, with spin–orbit coupling. The code is our DFT code, but for the channel's lattice and spin–orbit shift and the permittivity, which are VASP's. The interfaces are abrupt, with no interlayer. A stack has a gap if r²SCAN gives it over 0.3 eV at its one k-point. The others are averaged in, and the barriers are unsound if they are the majority. The optical permittivity is from r²SCAN in VASP.", "check_against_measurements": {"summary": "Barriers for holes were compared with 18 photoemission values from three groups, mostly of simple oxides on GaN. A change of insulator within one group's values was 0.63 eV off, against 1.03 eV for predicting no change, but among the metal oxides alone it was hardly better than predicting no change. Barriers for electrons failed the same check (1.6 eV off, no better than no change), and oxynitrides, the interface's own dipole and the other properties are unchecked.", "properties": {"barrier for holes": {"bar": "missed, with an error in a change of 0.63 eV, where 0.5 was allowed and predicting no change gives 1.03", "least_change_taken_as_resolved": "0.65 eV"}}, "failed": {"barrier for electrons": "an error in a change of 1.63 eV, against a bar of 0.50 and 1.60 for predicting no change"}}, "known_limit": "Against 12 measured cases on GaN and SiC, ten of this method's conduction edges were within about 0.8 eV, as often high as low. MgO's was about 3 eV too low, and that of an oxide of Al and Ti 1.5 eV too high. So a change in the barrier for electrons between insulators was no better than predicting none.", "caveats": ["By our own rule, a cell is partly crystallised if its cations' strongest Bragg peak is over half a perfect crystal's. Glassy ones have 0.15 to 0.4 of it, and some lie between.", "The hybrid's gaps of these glasses can miss those of real films by about 2 eV either way. Silica's is 9.9 eV against a measured 8.9 (Afanas'ev and Stesmans, 2000), and MgO's barriers on GaN are 2.3 eV for holes and 0.1 for electrons, against a measured 1.2 and 2.8 (Supardan and colleagues, 2019)."], "against_photoemission": "This very pair wasn't compared. In the check's ZrO₂ on GaN, the insulator's conduction edge over the channel's valence edge is 0.32 eV below one group's measured value, and the barrier for holes is 0.75 eV above one group's measured value. This design may miss by another amount.", "percent_of_stacks_with_a_gap": 100.0, "channel_gap_ev": 3.154, "values": {"electron_barrier_ev": 1.665, "hole_barrier_ev": 1.033, "insulator_gap_ev": 5.851, "density_g_cm3": 4.048, "optical_permittivity": 3.629}, "standard_errors_of_sampling": {"electron_barrier_ev": 0.131, "hole_barrier_ev": 0.111, "insulator_gap_ev": 0.082, "density_g_cm3": 0.041, "optical_permittivity": 0.022}, "partly_crystallised_but_counted_with_the_rest": {"stacks": "0 of 10", "cells_of_the_glass": "0 of 6"}, "definitions": "The barrier for holes is the channel's valence edge less the insulator's, and that for electrons is the insulator's conduction edge less the channel's. By our own rule, the glass's valence edge passes over one filled level for every 20 anions, which in oxides usually puts it 0.2 to 0.7 eV under the highest, and with nitrogen can put it further. Its conduction edge passes over up to as many empty levels that are spread over fewer than ten atoms.", "run_times": ["r²SCAN and HSE06 on the channel's crystal in our DFT code (4 atoms): 11 s on 16 vCPUs (Intel Xeon).", "melt, quench and vibrations of the glass with PET-MAD, 6 runs (105 atoms): 1,659 to 1,747 s each on 4 vCPUs (AMD EPYC).", "r²SCAN relaxation of the glass in our DFT code, 6 runs (105 atoms): 138 to 1,186 s each on 16 vCPUs (AMD EPYC, Intel Xeon).", "levels of the glass in our DFT code, once with HSE06 and twice with dielectric-dependent PBE0, 6 runs (105 atoms): 215 to 471 s each on 16 vCPUs (AMD EPYC, Intel Xeon).", "melt and quench of the insulator on the channel with PET-MAD, 10 runs (287 atoms): 703 to 1,582 s each on 16 vCPUs (AMD EPYC, Intel Xeon).", "r²SCAN relaxation of the stack in our DFT code, 10 runs (377 atoms): 319 to 1,016 s each on 16 vCPUs (AMD EPYC, Intel Xeon)."]}